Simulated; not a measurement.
{"formula": "Mo2O5", "space_group": "I-4", "property": "electric field gradients and quadrupole couplings", "method": {"name": "r²SCAN+U (U = 2.7 eV on Mo)", "program": "dft", "known_error": "In our tests on 74 crystals, none a known magnet or with a U, 83 quadrupole couplings lay typically 10% from the measured ones, but small ones can be far off, and in four salts with nearly degenerate d orbitals Fe's Mössbauer splittings were mostly 1.6 to 3 times too large."}, "notes": ["The gradients are for atoms at rest. Vzz is the tensor's principal value of largest size. A coupling is the size of eQVzz/h, for the isotope's tabulated quadrupole moment Q (Stone, IAEA, INDC(NDS)-0833, 2021). A site's number counts its element's sites in the structure's order.", "The gradients are those of the magnetic state, whose order, uneven filling of the orbitals or slight distortion can give a site a gradient or an asymmetry that the structure's symmetry forbids. Where it makes a site's atoms differ, the largest is given. An NQR line leaves out the hyperfine field of that order, which would split it.", "The remaining notes are on the crystal's structure and ground state.", "r²SCAN+U can choose the wrong magnetic order, or give one to a crystal that really has none."], "caution": "Some of these results are doubtful; see the notes after them.", "values": {"sites": {"Mo1": {"Vzz_1e21_V_per_m2": -11.9, "asymmetry": 0.0, "isotope": "95Mo", "quadrupole_coupling_size_MHz": 6.33, "highest_NQR_line_MHz": 1.9}, "Mo2": {"Vzz_1e21_V_per_m2": 8.02, "asymmetry": 0.0, "isotope": "95Mo", "quadrupole_coupling_size_MHz": 4.27, "highest_NQR_line_MHz": 1.28}, "Mo3": {"Vzz_1e21_V_per_m2": 6.35, "asymmetry": 0.71, "isotope": "95Mo", "quadrupole_coupling_size_MHz": 3.38, "highest_NQR_line_MHz": 0.938}, "Mo4": {"Vzz_1e21_V_per_m2": 8.98, "asymmetry": 0.26, "isotope": "95Mo", "quadrupole_coupling_size_MHz": 4.78, "highest_NQR_line_MHz": 1.41}, "O1": {"Vzz_1e21_V_per_m2": 0.05, "asymmetry": 0.0, "Vzz_axis": "along c (towards a neighbouring Mo)", "isotope": "17O", "quadrupole_coupling_size_MHz": 0.033, "highest_NQR_line_MHz": 0.01}, "O2": {"Vzz_1e21_V_per_m2": 4.67, "asymmetry": 0.16, "Vzz_axis": "at right angles to c (towards a neighbouring Mo)", "isotope": "17O", "quadrupole_coupling_size_MHz": 2.89, "highest_NQR_line_MHz": 0.862}, "O3": {"Vzz_1e21_V_per_m2": -3.37, "asymmetry": 0.34, "Vzz_axis": "at right angles to c", "isotope": "17O", "quadrupole_coupling_size_MHz": 2.09, "highest_NQR_line_MHz": 0.613}, "O4": {"Vzz_1e21_V_per_m2": 3.83, "asymmetry": 0.1, "Vzz_axis": "at 17° to its shortest bond (to Mo)", "isotope": "17O", "quadrupole_coupling_size_MHz": 2.37, "highest_NQR_line_MHz": 0.71}, "O5": {"Vzz_1e21_V_per_m2": -6.97, "asymmetry": 0.54, "Vzz_axis": "at right angles to c", "isotope": "17O", "quadrupole_coupling_size_MHz": 4.32, "highest_NQR_line_MHz": 1.23}, "O6": {"Vzz_1e21_V_per_m2": 5.28, "asymmetry": 0.7, "Vzz_axis": "along c", "isotope": "17O", "quadrupole_coupling_size_MHz": 3.27, "highest_NQR_line_MHz": 0.908}, "O7": {"Vzz_1e21_V_per_m2": -0.83, "asymmetry": 0.84, "Vzz_axis": "at right angles to c", "isotope": "17O", "quadrupole_coupling_size_MHz": 0.514, "highest_NQR_line_MHz": 0.14}}}, "structure": {"cell": {"a": 15.619, "c": 3.875}, "sites": [["Mo", "2a", 0, 0, 0], ["Mo", "2c", 0, 0.5, 0.25], ["Mo", "8g", 0.0854, 0.2273, -0.0014], ["Mo", "8g", 0.1374, 0.6818, 0.9986], ["O", "2b", 0, 0, 0.5], ["O", "8g", 0.0207, 0.7215, -0.0011], ["O", "8g", 0.0563, 0.1193, 0.0004], ["O", "8g", 0.0593, 0.4259, 0.4979], ["O", "8g", 0.108, 0.2538, 0.4994], ["O", "8g", 0.1545, 0.654, 0.5006], ["O", "8g", 0.1812, 0.7836, 1.002]], "relaxed_in": "r²SCAN+U (U = 2.7 eV on Mo)", "starting_structure": "a calculated one from the Open Quantum Materials Database"}, "ground_state": {"method": "r²SCAN+U", "program": "dft", "energy_above_hull_meV_per_atom": 56, "magnetic_order": "ferrimagnetic", "kind_of_order_is_decided_in_this_method": false}, "notes_on_the_results": {"notes": ["At O1, a coarser mesh of k-points changes the gradient by 41%.", "By Löwdin's projections, O2's p orbital along the axis of Vzz holds 1.53 electrons, and the two across it 1.66 each on average; O5's p orbital along the axis of Vzz holds 1.76 electrons, and the two across it 1.60 each on average; O6's p orbital along the axis of Vzz holds 1.57 electrons, and the two across it 1.70 each on average. These counts move charge from anions to cations, so they compare only between sites with like neighbours, and to about 0.03 electron. In our tests an imbalance of under 0.2 electron followed the gradient poorly.", "At Mo1, Mo2, Mo3 and Mo4, a coarser mesh of k-points may change the gradient by up to a quarter, or by 0.04 × 10²¹ V/m² where it is small.", "Where the asymmetry is near 1, Vzz's sign and axis say little.", "The remaining notes are on the crystal's structure and ground state.", "Another structure of this formula, one from the Materials Project in space group Pmmn, lies 6 meV per atom below the crystal.", "The magnetic order is undecided, since the runs disagree on how the lowest states rank.", "The electrons with a U may settle in several states, and this is the lowest that a search found in this cell.", "A U works against bonds between atoms of Mo or W, and favours moments in their place. In this crystal, atoms of Mo or W have moments, and their polyhedra share edges or faces. Not all such neighbours really bond. But if these do, their moments, their couplings and the gap may be false, and a form with shorter bonds may be more stable. An oxide may also seem much more stable than it is: of 36 with such moments, the U lowered the energy above the hull in 28, and by over 100 meV per atom in 11.", "The crystal comes out as a metal with its U, which suits insulators: a U favours moments, and an order of charges or orbitals that would open a gap can be missed."]}, "run_times": {"this_property": ["r²SCAN+U single point with electric field gradients, 2 runs (35 atoms, spin-polarised): 94 s (135 k-points) and 2.6 min (324 k-points) on 16 vCPUs (AMD EPYC).", "r²SCAN+U single point (35 atoms, 324 k-points, spin-polarised): 4.0 min on 16 vCPUs (AMD EPYC).", "Together these used 2.2 vCPU-hours."]}}